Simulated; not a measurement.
{"formula": "Ba2PtCu6Ga", "space_group": "R-3m", "property": "electric field gradients and quadrupole couplings", "method": {"name": "r²SCAN", "program": "dft", "known_error": "These runs use's own PAW data, which differ from the ground state's."}, "notes": ["The gradients are for atoms at rest. Vzz is the tensor's principal value of largest size. A coupling is the size of eQVzz/h, for the isotope's tabulated quadrupole moment Q (Stone, IAEA, INDC(NDS)-0833, 2021).", "Spin–orbit coupling is left out, which can move the gradients at and beside Pt. In our tests it moved some heavy elements' by next to nothing, and Bi's in Bi₂Se₃ by over half.", "We haven't compared a gradient at Pt with measurement, so the known error doesn't cover it."], "caution": "Some of these results are doubtful; see the notes after them.", "values": {"sites": {"Ba": {"Vzz_1e21_V_per_m2": -4.68, "asymmetry": 0.0, "isotope": "137Ba", "quadrupole_coupling_size_MHz": 26.7, "highest_NQR_line_MHz": 13.4}, "Pt": {"Vzz_1e21_V_per_m2": -28.5, "asymmetry": 0.0, "Vzz_axis": "along c"}, "Cu": {"Vzz_1e21_V_per_m2": -5.68, "asymmetry": 0.45, "isotope": "63Cu", "quadrupole_coupling_size_MHz": 30.2, "highest_NQR_line_MHz": 15.6}, "Ga": {"Vzz_1e21_V_per_m2": 7.33, "asymmetry": 0.0, "isotope": "69Ga", "quadrupole_coupling_size_MHz": 30.3, "highest_NQR_line_MHz": 15.2}}}, "structure": {"cell": {"a": 6.296, "c": 17.314}, "sites": [["Ba", "6c", 0, 0, 0.2912], ["Pt", "3a", 0, 0, 0], ["Cu", "18h", 0.1294, 0.8706, 0.1222], ["Ga", "3b", 0, 0, 0.5]], "relaxed_in": "r²SCAN", "starting_structure": "a calculated one from the Alexandria database"}, "ground_state": {"method": "r²SCAN", "program": "dft", "energy_above_hull_meV_per_atom": 93, "magnetic_order": "none"}, "notes_on_the_results": {"notes": ["By Löwdin's projections in the DFT code, Pt's d orbitals hold 9.21 electrons, and dxy + dx²−y² − (dxz + dyz)/2 − dz² is +0.16, with z along the axis of Vzz. These counts move charge from anions to cations, so they compare only between sites with like neighbours, and to about 0.03 electron. A positive imbalance makes Vzz more positive, but uneven p orbitals, which aren't counted, often outweigh it.", "The gradient at Pt is what is left of large parts that cancel.", "At Ba, Cu and Ga, a coarser mesh of k-points may change the gradient by up to a quarter, or by 0.04 × 10²¹ V/m² where it is small."]}, "run_times": {"this_property": ["r²SCAN single point with electric field gradients (10 atoms, 13×13×13 k-mesh): 2.6 min on 4 vCPUs (Intel Xeon).", "r²SCAN single point with electric field gradients on a coarser k-mesh as a check (10 atoms, 1,024 k-points): 79 s on 4 vCPUs (Intel Xeon).", "r²SCAN single point (10 atoms, 448 k-points): 65 s on 4 vCPUs (Intel Xeon).", "Together these used 20 vCPU-minutes."]}}